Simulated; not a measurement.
{"formula": "Sc3PdIn3Ge2", "space_group": "P-62m", "property": "Bader charges", "method": {"name": "r²SCAN, with Bader's analysis of the density", "program": "our DFT code", "known_error": "In our tests on over 100 crystals, our DFT code's and VASP's mean charges of an element differed by 0.01 e in the median, and by about 0.3 e at most, in perchlorates, where our DFT code's match a calculation with all the electrons."}, "notes": ["A Bader charge is not an oxidation state: in a salt it's usually smaller, and in an alloy it also counts how the atoms share the space.", "Our own script averages the atoms' charges, and gives any maximum of the density on a bond between two like atoms of a non-metal or metalloid to those atoms.", "Electrons between the atoms, as in an electride, count as an atom's unless the density has a maximum there."], "values": {"mean_charges_e": {"Sc": 1.5, "Pd": -1.29, "In": -0.07, "Ge": -1.51}, "mean_basin_volumes_Å3": {"Sc": 12.7, "Pd": 22.3, "In": 21.9, "Ge": 27.1}}, "structure": {"cell": {"a": 7.109, "c": 4.112}, "sites": [["Sc", "3f", 0.411, 0, 0], ["Pd", "1a", 0, 0, 0], ["In", "3g", 0.7496, 0, 0.5], ["Ge", "2d", "1/3", "2/3", 0.5]], "relaxed_in": "r²SCAN", "starting_structure": "a calculated one from the Alexandria database"}, "ground_state": {"method": "r²SCAN", "program": "our DFT code", "energy_above_hull_meV_per_atom": 70, "magnetic_order": "none"}, "run_times": {"this_property": ["Our DFT code, r²SCAN single point with Bader charges (9 atoms, 588 k-points): 43 s on 4 vCPUs (Intel Xeon)."]}}